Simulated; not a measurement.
{"formula": "Ta5Ru4Rh", "space_group": "P4/mmm", "property": "optical response and colour of a metal", "method": {"name": "r²SCAN", "program": "dft", "known_error": "In our tests on 21 metals, its reflectance near 633 nm missed the measured one by 4 percentage points in the median, but by 19 to 28 in copper, TiN and AuAl₂, and in an earlier test by 38 in VN."}, "notes": ["The spectrum is that of independent particles, without local fields or spin–orbit coupling. The free electrons' damping isn't calculated, but taken as 0.1 eV. The transitions between bands are smeared by 0.1 eV, and their lifetimes, which would smooth peaks and dips, are left out.", "A reflectance is a flat surface's at normal incidence, and the colour is that of its mirror reflection in daylight. They and ε are means over polarisations. The film is free-standing and has that mean ε, and the sunlight is AM1.5G. The sphere is far smaller than the wavelength, and a value for a range is a mean over photon energy. The dip is the lowest clear local minimum from 390 to 750 nm, and its place is only rough.", "The lowest plasmon is taken as the first energy at which ε₁ rises through zero with an ε₂ under 2, or under 5 if that zero is sharp. The strongest peak of energy loss can lie far higher. Over 8 eV ε₁ often grazes zero, so the plasmon can be many eV wide, and another zero could have counted. Its energy hasn't been tested against measurement."], "values": {"unscreened_plasma_energy_of_free_electrons_eV": 5.07, "least_unscreened_plasma_energy_over_polarisations_eV": 4.15, "polarisation_of_plasmon_and_onset": "across c", "lowest_plasmon_eV": 15.45, "interband_onset_eV": null, "reflectance_percent": {"450 nm": 54, "550 nm": 54, "633 nm": 52, "650 nm": 52}, "permittivity_at_633_nm": {"ε1": 8.4, "ε2": 24}, "dip_in_reflectance": {"wavelength_nm": 630, "reflectance_percent": 52}, "interband_ε2": {"0.5 eV": 68, "0.75 eV": 71, "1 eV": 30, "1.25 eV": 24, "1.5 eV": 22, "2 eV": 24, "3 eV": 25, "5 eV": 15}, "colour_CIELAB": {"L*": 78, "a*": -1, "b*": -1, "C*": 1}, "sunlight_absorbed_by_an_opaque_piece_percent": 40, "daylight_through_a_10_nm_film_percent": 17, "width_of_hyperbolic_range_eV": 0.0, "absorption_of_a_small_sphere_in_water_um2_per_um3": {"400 to 700 nm": 9.0, "700 to 1350 nm": 5.2}, "mean_interband_ε2_from_800_to_2500_nm": 42}, "structure": {"cell": {"a": 3.014, "c": 17.386}, "sites": [["Ta", "1a", 0, 0, 0], ["Ta", "2g", 0, 0, 0.198], ["Ta", "2g", 0, 0, 0.3949], ["Ru", "2h", 0.5, 0.5, 0.1064], ["Ru", "2h", 0.5, 0.5, 0.2911], ["Rh", "1d", 0.5, 0.5, 0.5]], "relaxed_in": "r²SCAN", "starting_structure": "a calculated one from the Alexandria database"}, "ground_state": {"method": "r²SCAN", "program": "dft", "energy_above_hull_meV_per_atom": 75, "magnetic_order": "none"}, "notes_on_the_results": {"notes": ["The free electrons' plasma energy is 5.07 eV (5.5 across c and 4.2 along c). The plasmon is given for light polarised across c, where the crystal conducts best. That polarisation's ε₁ first rises through zero at 1.32 eV, but with an ε₂ of 22 that is too damped to count as a plasmon. The lowest zero that is sharp, or has little loss, is the plasmon at 15.45 eV.", "For light polarised across c, the ε₂ of the transitions between bands is already over 1 at 0.3 eV, the lowest energy that is looked at, so no onset is given. A clear window, in which it stays under 1 just above the plasmon, is looked for only where the plasmon lies under 5 eV.", "At 633 nm, by axis, ε is 10 + 29i across c and 4.8 + 14i along c. Depending on the polarisation, it reflects 56% across c and 44% along c, a contrast of 12 points.", "The absorption of a small sphere of it in water has no strong, clear peak between 0.5 and 5 eV, but rises to 35 μm² per μm³ by 5 eV. The sphere's plasmon needs ε₁ near −3.5 and a small ε₂.", "From 2.95 eV to 3.89 eV, ε₁ is negative for one polarisation and positive for another, and that is the widest of several such stretches. But to count as hyperbolic it has to be larger in size than ε₂ in both, and no such range is 0.05 eV wide. Within that stretch it comes nearest at 3.44 eV, where ε is −4.1 + 21i across c and 7.1 + 25i along c."]}, "run_times": {"this_property": ["r²SCAN single point with independent-particle optics (10 atoms, 392 k-points, 174 bands, k·p interpolation between the k-points): 2.3 min on 4 vCPUs (AMD EPYC)."]}}